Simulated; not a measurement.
{"formula": "AgMoAsO6", "space_group": "P-31c", "property": "refractive index and optical absorption", "method": {"name": "r²SCAN by independent particles, moved to HSE06's gap, without excitons, local fields, phonons or spin–orbit coupling", "program": "dft", "known_error": "In our tests on 54 crystals with direct gaps over 1.2 eV, it missed the refractive index measured below the gap by 3% on average, while Abbe numbers were about a quarter too high, and absorption near the edge was often only half the measured."}, "notes": ["The onsets share the error of HSE06's gap. In our tests on nine compounds of Cu with an early transition metal, HSE06 was usually too wide, by 0.3 eV on average, and in two such oxides of Ag it was within 0.25.", "The remaining notes are on the crystal's structure and ground state.", "r²SCAN puts Cu's and Ag's filled d levels too high, so such a compound's gap is typically 0.8 to 1.5 eV too narrow, and can close."], "caution": "Some of these results are doubtful; see the notes after them.", "structure": {"cell": {"a": 5.046, "c": 10.106}, "sites": [["Ag", "2b", 0, 0, 0], ["Mo", "2c", "1/3", "2/3", 0.25], ["As", "2d", "2/3", "1/3", 0.25], ["O", "12i", 0.0126, 0.3906, 0.6471]], "relaxed_in": "r²SCAN", "starting_structure": "a calculated one from the Alexandria database"}, "values": {"refractive_index_at_long_wavelengths": 2.5, "electronic_permittivity": 6.27, "refractive_index_at_589_nm": 2.74, "refractive_index_at_589_nm_by_polarisation": {"across c": 2.78, "along c": 2.66}, "birefringence_at_long_wavelengths": 0.175, "birefringence_at_589_nm": 0.116, "abbe_number": null, "onset_of_direct_absorption_at_1_per_μm_eV": 1.29, "onset_above_band_gap_eV": 0.27, "onset_of_direct_absorption_at_10_per_μm_eV": 2.34, "direct_absorption_at_589_nm_per_μm": 7.4, "efficiency_of_an_ideal_solar_cell_0.5_μm_thick_by_direct_absorption_percent": 22.4}, "ground_state": {"method": "r²SCAN", "program": "dft", "energy_above_hull_meV_per_atom": 99, "magnetic_order": "none"}, "notes_on_the_results": {"notes": ["Every transition is moved up by 0.94 eV, which makes the least direct gap 1.27 eV, as in HSE06. The band gap in HSE06 is 1.02 eV, and without phonons nothing is absorbed between the two.", "The transition across r²SCAN's least direct gap, at Γ, is weak: its Kane energy 2|p|²/m is 0.09 eV, as a mean over polarisations (0.14 across c and 0.00 along c). That is summed over the 2 transitions within about 0.03 eV of the lowest. No transition at that point up to 3.0 eV higher has a mean Kane energy of 1 eV.", "Some polarisation reaches 1 per μm at 1.28 eV, and at 1.75 eV all of them do, a spread of 0.47 eV. By axis, it is first reached at 1.28 eV across c and 1.75 eV along c.", "Up to 8 eV, the mean ε₂, smoothed by 0.1 eV, has peaks of 5.5 at 3.1 eV and 5.4 at 5.4 eV.", "Light of 589 nm lies above the direct gap, so the index there is the real part of a complex one, which we haven't tested and which can change fast with the wavelength. The mean index rises by 0.0379 from 656 to 486 nm, for an Abbe number of 45.9, which doesn't count, since the crystal absorbs at or near those wavelengths.", "Sunlight (AM1.5G) offers 47.1 mA/cm² above the band gap of 1.02 eV, of which a film 500 nm thick on a mirror, with no reflection at its front, absorbs 33.8 by direct transitions. With only the radiative loss of a perfect absorber with that gap, a film's efficiency would be 22.4%. That is as uncertain as the absorption near the edge.", "The shift exceeds the gap that it corrects, so the strength of the absorption near the edge is uncertain.", "The remaining notes are on the crystal's structure and ground state.", "Another structure of this formula, one from the Materials Project in space group P2_12_12_1, lies 99 meV per atom below the crystal."]}, "run_times": {"this_property": ["HSE06 single point with band energies (18 atoms, 75 k-points, bands at 4 k-points): 56 s on 16 vCPUs (Intel Xeon).", "r²SCAN single point with independent-particle optics (18 atoms, 324 k-points, 145 bands, k·p interpolation between the k-points): 1.9 min on 4 vCPUs (Intel Xeon).", "r²SCAN single point with independent-particle optics (18 atoms, 324 k-points, 1 k-point for the optics, 31 empty bands): 46 s on 4 vCPUs (Intel Xeon).", "Together these used 26 vCPU-minutes."]}}